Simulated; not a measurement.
{"formula": "Sc4MgIr2", "space_group": "R-3m", "property": "relaxed structure and formation energy", "method": {"name": "r²SCAN", "program": "dft", "known_error": "On alloys and other crystals with few anions or none in our tests, it missed measured formation enthalpies by 0.05 eV per atom and volumes by 1.5% on average. Its competing phases and elements may have used any of our builds. Put on one zero, their energies agreed within 0.13 meV per atom in nine of ten, but about one magnetic run in fifty ended in another state."}, "notes": ["A learned potential took the relaxation's first steps, and DFT finished it. No distortion of lower symmetry was looked for, except any that an order of spins or orbitals brings, so the crystal may be unstable against one.", "The values with spin–orbit coupling rest on a further run, with no atom moved. All the others leave it out.", "The hull is built from a list of measured and predicted phases of these elements, in the same method. Most of those were relaxed by a learned potential and then loosely by DFT, which in a few left the potential's cell as it was.", "In our tests the cohesive energies of 22 transition metals missed by 0.4 eV per atom on average, and a compound carries its elements' errors in proportion.", "The states at the Fermi level are averaged over about 0.1 eV.", "A label such as Sc1 counts that element's sites, in the structure's order.", "The formation energy is relative to hcp Sc (ferromagnetic in r²SCAN, unlike the real metal; the moments lower that metal by about 40 meV per Sc atom), hcp Mg and fcc Ir.", "Our list of phases has no other structure of this formula, so none was compared."], "structure": {"cell": {"a": 4.67, "c": 21.952}, "sites": [["Sc", "6c", 0, 0, 0.1324], ["Sc", "6c", 0, 0, 0.3843], ["Mg", "3a", 0, 0, 0], ["Ir", "6c", 0, 0, 0.254]], "relaxed_in": "r²SCAN", "before_relaxation": {"source": "a calculated one from the Alexandria database", "space_group": "R-3m", "cell": {"a": 4.665, "c": 22.205}, "sites": [["Sc", "6c", 0, 0, 0.1319], ["Sc", "6c", 0, 0, 0.3847], ["Mg", "3a", 0, 0, 0], ["Ir", "6c", 0, 0, 0.254]]}}, "values": {"formation_energy_eV_per_atom": -0.705, "energy_above_hull_meV_per_atom": 36, "cohesive_energy_eV_per_atom": 5.29, "band_gap_eV": 0.0, "states_at_fermi_level_per_eV_per_atom": 0.85, "unenhanced_sommerfeld_coefficient_mJ_per_K2_per_mol_of_atoms": 2.0, "density_g_per_cm3": 7.07, "volume_Å3_per_atom": 19.74, "magnetic_order": "none", "formation_energy_with_spin_orbit_eV_per_atom": -0.706, "band_gap_with_spin_orbit_eV": 0.0, "states_at_fermi_level_with_spin_orbit_per_eV_per_atom": 0.77, "dimensions_of_bonding": 3, "is_polar": false, "nearest_neighbours_Å": {"Sc–Ir": 2.67, "Sc–Mg": 2.91}, "neighbours": {"Sc1": "4 Ir (1 at 2.67 and 3 at 2.94 Å), 1 Mg at 2.91 Å and 6 Sc (3 at 3.09 and 3 at 3.23 Å)", "Sc2": "4 Ir (3 at 2.77 and 1 at 2.86 Å), 3 Mg at 2.92 Å and 6 Sc (3 at 3.23 and 3 at 3.50 Å)", "Mg": "8 Sc (2 at 2.91 and 6 at 2.92 Å) and 6 Ir at 3.21 Å", "Ir": "8 Sc at 2.67 to 2.94 Å and 3 Mg at 3.21 Å"}, "lowest_mixture_of_other_formulas": [{"formula": "Sc11Ir4", "space_group": "Fm-3m", "share_of_atoms": 0.504, "formation_energy_eV_per_atom": -0.746, "structure_is_from": "the Materials Project"}, {"formula": "Sc4MgIr3", "space_group": "R-3m", "share_of_atoms": 0.403, "formation_energy_eV_per_atom": -0.906, "structure_is_by_analogy": true}, {"formula": "Mg", "share_of_atoms": 0.092}], "energy_above_that_mixture_meV_per_atom": 36}, "notes_on_the_results": {"notes": ["The relaxed crystal is itself among the listed phases, one from Alexandria.", "No lower state came from starting with parallel or opposed spins. The first, coarse run had moments, which died in the relaxation."]}, "run_times": {"relaxation_and_ground_state": ["The learned potential PET-MAD, first guess at the structure, which DFT may not use (7 atoms): 10 s on 4 vCPUs (Intel Xeon).", "r²SCAN single point, 17 runs: from 6 s (7 atoms, 256 k-points, spin-polarised, light settings) to 32 s (14 atoms, 128 k-points, spin-polarised, light settings) on 4 vCPUs (AMD EPYC), summing to 4.3 min.", "r²SCAN relaxation, 2 runs (7 atoms, 256 k-points, spin-polarised, 7 steps): 13 to 14 s each on 16 vCPUs (AMD EPYC).", "r²SCAN single point with band energies (7 atoms, 392 k-points, bands at 168 k-points): 15 s on 4 vCPUs (AMD EPYC).", "r²SCAN single point with density of states (7 atoms, 196 k-points, 1,568-point k-mesh for the density of states): 14 s on 4 vCPUs (AMD EPYC).", "r²SCAN+SOC single point with density of states (7 atoms, 196 k-points, 1,568-point k-mesh for the density of states): 17 s on 16 vCPUs (AMD EPYC).", "Together these used 32 vCPU-minutes."]}}